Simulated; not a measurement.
{"formula": "Er2HfS5", "space_group": "Pnma", "property": "point defect", "of": {"defect": "Mg on Er's site"}, "method": {"name": "r²SCAN supercell at one k-point, searched from several starting structures in PBEsol, corrected for its size, and set against HSE06's band edges", "program": "VASP 6.6.1, with our DFT code for the band edges and the permittivity, and pydefect 0.10.1 for the correction", "known_error": "Twenty-four acceptors' levels were 0.26 eV from measured ones on average, and mostly too deep, and localised holes were up to 0.8 eV too deep; formation energies were 0.5 eV off for Schottky and Frenkel pairs, nearly all in halides, and a like calculation of neutral oxygen vacancies was 0.8 eV off."}, "notes": ["Charges from +1 to −1 were calculated, in a supercell of 64 atoms whose images lie 10.5 Å apart. There, at one mean-value k-point, away from Γ, VASP relaxed nine defect structures with PBEsol, and then, with r²SCAN, the best at each charge that the defect held. A relaxation stops, often at its first step in the second functional, once it is predicted to gain under 4 meV more in the first or 8 meV in the second, and that gain is counted. One that runs out of steps may have up to 50 meV left. The size correction (after Kumagai and Oba) uses a static permittivity of 16.8 to 19.1 by axis.", "Only the nearest neighbours are listed, so longer bonds may be left out.", "The remaining notes are on the crystal's structure and ground state.", "Er is calculated as trivalent, with its 4f electrons held in the core, so their moment and levels are left out. Its PAW file is pslibrary's, regenerated with an added f projector that was set by agreement with VASP.", "The gap in r²SCAN is typically 20 to 30% too narrow, by our tests.", "The ground state's values with spin–orbit coupling are our DFT code's without it, plus the changes that VASP finds in r²SCAN, since our DFT code can't add it with our PAW files that hold 4f electrons in the core."], "caution": "Some of these results are doubtful; see the notes after them.", "structure": {"cell": {"a": 11.498, "b": 7.657, "c": 7.207}, "sites": [["Er", "8d", 0.1793, 0.003, 0.0191], ["Hf", "4c", 0.4951, 0.25, 0.0757], ["S", "4c", 0.2078, 0.25, 0.3081], ["S", "4c", 0.3193, 0.25, 0.8299], ["S", "4c", 0.497, 0.25, 0.4485], ["S", "8d", 0.0956, 0.036, 0.6598]], "relaxed_in": "r²SCAN", "starting_structure": "a calculated one from the Materials Project"}, "values": {"host_band_gap_eV": 2.08, "stable_charges": [0, -1], "further_charges_may_be_stable": true, "transition_levels": [{"charges": "0/-1", "above_valence_band_eV": 0.07, "below_conduction_band_eV": 2.0}], "formation_energy_with_fermi_level_at_valence_band_top_eV": {"+1": 1.86, "0": 1.73, "-1": 1.81}, "formation_energy_with_fermi_level_in_mid_gap_eV": 0.77, "growth_for_these_energies": {"favours_the_defect": "most", "chemical_potentials_from_elements_at_0_K_eV": {"Mg": -3.29, "Er": -5.91}, "in_equilibrium_with": ["the phases into which the crystal would decompose, in its place", "solid Er₂S₃ (structure by analogy)", "solid HfS₂ from the Materials Project", "solid HfS₃ from the Materials Project", "solid Er₂MgS₄ from the Materials Project"]}, "unpaired_electrons_outside_4f_shells": {"0": 1, "-1": 0}}, "ground_state": {"method": "r²SCAN", "program": "our DFT code", "energy_above_hull_meV_per_atom": 25, "magnetic_order_without_4f_moments": "none"}, "notes_on_the_results": {"notes": ["Aligned by the mean electrostatic potential, HSE06's valence-band top lies 0.35 eV below r²SCAN's, and its conduction-band bottom 0.12 eV above r²SCAN's, whose gap is 1.60 eV with the supercell's settings. These values leave out spin–orbit coupling, which narrows the ground state's gap by 0.05 eV. The 4f electrons of Er are held in the core, so any band edge, level or trapping that they would bring is left out. Unless it is said below, a deep level stays put while those edges move, so its depth changes by that edge's shift.", "At the level (0/−1) the hole is localised on a single S (one with 1 Er, 2 Hf and 1 Mg neighbours). Its energy is taken from the orbital that it empties, in the distorted cell with that orbital filled, since r²SCAN would spread it out, and moves with the valence-band top from r²SCAN to HSE06. In our tests holes that spread this far over their neighbours came out 0.2 to 0.3 eV too deep in a cell of the usual size. So this acceptor may really be shallow. It isn't known whether the defect can turn positive, since no starting structure put a second hole into the first one's distortion.", "At a charge of −1, it has 7 S at 2.61 to 3.05 Å, where Er had 8 S at 2.77 to 2.96 Å (of which 1 S is now 3.31 Å away), and lies 0.3 Å off the site. At a charge of 0 the defect has the localised hole. 35% of its orbital is on one S, with 21% in all on two more S nearby. The first S's 2 bonds to Hf, of 2.49 to 2.62 Å, lengthen by between 0.02 and 0.04 Å, its bond to Mg, of 2.74 Å, lengthens by 0.45 Å, and its bond to Er, of 2.76 Å, lengthens by 0.03 Å. The S moves 0.23 Å relative to those neighbours.", "At a charge of +1 it or the atoms near it can rearrange, but the best such structure that was found misses being stable by 0.12 eV where it comes nearest: it has 7 S at 2.53 to 2.94 Å, where Er had 8 S at 2.77 to 2.96 Å (of which 1 S is now 3.40 Å away), and lies 0.4 Å off the site, and two S have formed a bond of 2.11 Å.", "These energies put the crystal 25 meV per atom above its competing phases of other formulas, which is within the functional's error, so it is taken as level with them, which narrows the chemical potentials' range or fixes them.", "These further numbers aren't settled. The distortion that traps the hole costs 0.44 eV, so that its light would peak at 1.57 eV.", "With the Fermi level less than 0.27 eV below the conduction-band bottom its energy is below zero, so it would form until it had pushed the Fermi level back."]}, "run_times": {"this_property": ["Our DFT code, r²SCAN single point (32 atoms, 18 k-points): 33 s on 4 vCPUs (Intel Xeon).", "Our DFT code, HSE06 single point (32 atoms, 18 k-points): 3.0 min on 32 vCPUs (Intel Xeon).", "Our DFT code, r²SCAN single point with band energies (32 atoms, 32 k-points, bands at 4 k-points): 16 s on 16 vCPUs (AMD EPYC).", "Our DFT code, r²SCAN DFPT Γ-point phonons, permittivity and Born charges with their ground state (32 atoms, 24 k-points, 144-point k-mesh for the field's response in a reduced basis): 31 min on 16 vCPUs (AMD EPYC).", "pydefect, finite-size charge corrections, 11 runs: 2 to 5 s each on 4 vCPUs, summing to 29 s.", "Its runs, timed or not, include those on the perfect crystal, and any on an element, but not those behind its hull of competing phases."]}}